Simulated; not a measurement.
{"formula": "Hf3N4", "space_group": "C2/m", "property": "point defect", "of": {"defect": "O on N's site", "site": ["N", "4i", 0.1547, 0, 0.3401]}, "method": {"name": "DD-RSH-CAM supercell at one k-point, with the atoms held where r²SCAN left them after a search in PBEsol, and corrected for its size", "program": "VASP 6.6.1, with our DFT code for the band gap and the permittivities, and pydefect 0.10.1 for the correction", "known_error": "Seventeen donors' levels were 0.19 eV from measured ones on average, but the six deeper than 0.1 eV were 0.4 off and the worst 1.7."}, "notes": ["Charges from +1 to −1 were calculated, in a supercell of 63 atoms whose images lie 9.6 Å apart. There, at one mean-value k-point, away from Γ, VASP relaxed eleven defect structures with PBEsol, and then, with r²SCAN, the best at each charge that the defect held. A relaxation stops, often at its first step in the second functional, once it is predicted to gain under 4 meV more in the first or 8 meV in the second, and that gain is counted. One that runs out of steps may have up to 50 meV left. The size correction (after Kumagai and Oba) uses a static permittivity of 31 to 64 by axis. Of two sites it is on the one that is lowest at a charge of +1, by 0.48 eV in PBEsol. Its other charges were started only there, and on another site its levels may differ.", "Only the nearest neighbours are listed, so longer bonds may be left out.", "A shallow level's depth isn't the hybrid's own, since the model takes its mass and permittivity from the study in r²SCAN.", "The remaining notes are on the crystal's structure and ground state.", "The gap in r²SCAN is typically 20 to 30% too narrow, by our tests."], "caution": "Some of these results are doubtful; see the notes after them.", "values": {"host_band_gap_eV": 1.99, "stable_charges": [1, 0], "further_charges_may_be_stable": true, "transition_levels": [{"charges": "+1/0", "above_valence_band_eV": 1.99, "below_conduction_band_eV": 0.0, "kind": "shallow donor"}]}, "structure": {"cell": {"a": 10.579, "b": 3.201, "c": 5.631, "beta": 105.48}, "sites": [["Hf", "2a", 0, 0, 0], ["Hf", "4i", 0.2272, 0, 0.7262], ["N", "4i", 0.1547, 0, 0.3401], ["N", "4i", 0.3799, 0, 0.1098]], "relaxed_in": "r²SCAN", "starting_structure": "a calculated one from the Open Quantum Materials Database"}, "ground_state": {"method": "r²SCAN", "program": "our DFT code", "energy_above_hull_meV_per_atom": 0, "magnetic_order": "none"}, "notes_on_the_results": {"notes": ["VASP then ran DD-RSH-CAM on two of the defect's structures and on the perfect cell, with the atoms held. Those are the states that were stable in r²SCAN or might become so, and the hybrid hasn't tested any other charge. The valence-band top is the perfect cell's highest level, moved by r²SCAN's step from its k-point to the true top, and the gap of 2.0 eV is DD-RSH-CAM's by our DFT code. These values leave out spin–orbit coupling, which hardly changes the ground state's gap. DD-RSH-CAM's share of exact exchange falls from 100% at short range to 12% at long range, which is the inverse of the crystal's electronic permittivity, and is half way between at 0.3 Å. Where a band edge is made of d levels whose shell isn't full, DD-RSH-CAM's gap can be far too wide: by 1 to 3 eV in the monoxides from MnO to NiO (Liu et al., 2020, J. Phys.: Condens. Matter 32, 015502). In our tests it is 0.7 eV too wide in TiO₂, whose shell is empty, and in LiCoO₂, whose cobalt has no moment, it is 6.5 eV where HSE06 gives 4.2.", "As the Fermi level rises through the gap, the defect's charge goes from +1 to 0. (+1/0) is shallow: no deeper state of its electron was found, and a hydrogen-like model with a calculated band mass of 0.55 free-electron masses binds it by under 0.01 eV. No negative state was found to be stable in the gap.", "Counting from the valence-band top, the study from r²SCAN's energies, in HSE06's gap of 1.9 eV, has (+1/0) shallow, under 0.01 eV from the conduction-band bottom by a hydrogen-like model.", "At a charge of +1, it has 4 Hf at 2.16 to 2.25 Å, where N had 4 Hf at 2.10 to 2.16 Å.", "In DD-RSH-CAM some of the charge is in a band at a charge of 0, so that state is left out.", "At a charge of −1 the extra electrons spread widely from each of the search's usual starting structures that settled in PBEsol, whose conduction band lies too low. So four distorted starting structures were relaxed again at a k-point where that band lies 0.56 eV higher. None gave a settled structure with those electrons localised in the gap. A DX centre isn't ruled out.", "These further numbers aren't settled. A state at a charge of 0 isn't counted, since some of the charge is in a band. If it is counted, then by DD-RSH-CAM's own states, at +1 and 0, (+1/0) lies 0.04 eV inside the conduction band. The energy of so spread an electron depends on the cell. At its one k-point, the perfect crystal's lowest empty level lies 0.38 eV above the conduction-band bottom, and the electron gains up to 0.23 eV by exchange with itself."]}, "run_times": {"this_property": ["Our DFT code, r²SCAN DFPT permittivity and Born charges with their ground state (7 atoms, 240 k-points, further k-points of its own for the field's response): 51 s on 16 vCPUs (AMD EPYC).", "Our DFT code, RPA@r²SCAN dielectric matrix at one q-point with its ground state (7 atoms, 9 k-points, 825 empty bands, 150 eV screening cutoff): 14 s on 4 vCPUs (Intel Xeon).", "Our DFT code, DD-RSH-CAM single point (7 atoms, 196 k-points): 84 s on 16 vCPUs (Intel Xeon).", "Our DFT code, DD-RSH-CAM's screened stand-in single point with band energies (7 atoms, 196 k-points, bands at 4 k-points): 80 s on 16 vCPUs (Intel Xeon).", "Our DFT code, r²SCAN single point (7 atoms, 108 k-points): 7 s on 4 vCPUs (Intel Xeon).", "Our DFT code, HSE06 single point with band energies (7 atoms, 196 k-points, bands at 4 k-points): 2.3 min on 16 vCPUs (Intel Xeon).", "Our DFT code, r²SCAN single point with band energies (7 atoms, 225 k-points, bands at 4 k-points): 10 s on 4 vCPUs (Intel Xeon).", "Our DFT code, r²SCAN DFPT Γ-point phonons, permittivity and Born charges with their ground state (7 atoms, 240 k-points, further k-points of its own for the field's response): 59 s on 16 vCPUs (AMD EPYC).", "pydefect, finite-size charge corrections, 11 runs: 2 to 5 s each on 4 vCPUs, summing to 39 s.", "Its runs, timed or not, include those on the perfect crystal, and the semilocal search for the defect's structures."]}}